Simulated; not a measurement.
{"formula": "Sr3P6O6N8", "space_group": "P-3", "property": "a calculation that gave no result", "of": {"calculation": "a search for hops in a learned potential", "settings": {"ion": "Sr", "by": "interstitial"}}, "method": {"name": "a search for hops in a learned potential, for the crystal as relaxed in r²SCAN", "program": "UPET 0.3.1, and the DFT code"}, "notes": ["The remaining notes are on the crystal's structure and ground state.", "The gap in r²SCAN is typically 20 to 30% too narrow, by our tests."], "structure": {"cell": {"a": 7.312, "c": 6.031}, "sites": [["Sr", "1a", 0, 0, 0], ["Sr", "2d", "1/3", "2/3", 0.1158], ["P", "6g", 0.176, 0.3982, 0.6104], ["O", "6g", 0.0739, 0.3641, 0.8387], ["N", "2d", "1/3", "2/3", 0.58], ["N", "6g", 0.0275, 0.3302, 0.3942]], "relaxed_in": "r²SCAN", "starting_structure": "a measured one from the Crystallography Open Database"}, "ground_state": {"method": "r²SCAN", "program": "dft", "energy_above_hull_meV_per_atom": 0, "magnetic_order": "none"}, "notes_on_the_results": {"notes": ["No barrier is given for interstitial Sr, since the search in the learned potential failed to reach the saddle of a hop that may decide the barrier, and a second search, in PET-OMat, gave no sound path either. So DFT had no sound path to calculate. The search ran in the learned potential PET-MAD, in a supercell of 69 atoms that repeats every 9.5 Å, with the crystal's lattice held. The interstitial and its saddles were then relaxed again in a cell of 276 atoms (15.8 Å), whose energies are given. The potential has no notion of charge. The interstitial can rest in several forms. Form A is at (0.00, 0.00, 0.31), with 6 N at 2.51 to 2.80 Å, 3 O at 2.61 Å, 6 P at 2.71 to 3.14 Å and 1 Sr at 2.90 Å. Form B, which is 1.06 eV higher, is a pair of Sr atoms 2.83 Å apart that share one Sr2 site. Form C, which is 1.05 eV higher, is at (0.06, 0.50, 0.04), with 2 O at 2.22 Å and 2 N at 2.47 to 2.88 Å. Form D, which is 1.54 eV higher, is a pair of Sr atoms 2.70 Å apart that share one Sr1 site. Energies are counted from the interstitial's lowest form. The interstitial's lowest hops are one from form C to form C, of 0.98 Å, with its saddle at 1.08 eV; one from form C to form B, in which 2 atoms move together, by 1.54 and 0.98 Å, at 1.19 eV; one from form C to form B, in which 2 atoms move together, by 2.18 and 1.54 Å, at 1.20 eV; one from form B to form D, in which 3 atoms move together, by 2.09, 1.36 and 1.30 Å, at 1.72 eV; one from form D to form D, in which the interstitial only turns in place, 2 atoms moving by 1.36 and 1.34 Å, at 1.73 eV. Of 34 candidate hops, 9 were followed to a saddle, and 4 of those proved to be several hops in a row. As the potential relaxes them, without DFT, the hops that it followed to a saddle cross the crystal in the ab plane at 1.20 eV, which is at best an upper limit. That figure doesn't count as a value. Halfway along, and roughly relaxed by the potential in the smaller cell, 2 hops whose saddles weren't reached lie at 0.11 eV and 1.16 eV. The search broke down there, so that is no result. The search was then repeated with PET-OMat as the potential. As the potential relaxes them, without DFT, the hops that it followed to a saddle cross the crystal in the ab plane at 1.12 eV, which is at best an upper limit. That figure doesn't count as a value. Halfway along, and roughly relaxed by the potential in the smaller cell, 2 hops whose saddles weren't reached lie at 0.22 eV and 0.95 eV. The search broke down there, so that is no result. Every barrier, place, length and energy here, but the perfect crystal's, comes from structures that the learned potential relaxed and DFT didn't. Fixed settings of the search for hops, unless a run says otherwise: BFGS relaxes the defect's forms to 0.015 eV/Å or for 150 steps, whichever comes first. Each hop is first relaxed halfway along, in up to 5 of the roomiest ways past the atoms in between. Only hops that may bear on a barrier, and a few more, get a band, by one of those ways. Another way gets one only if its middle lies below that band's top, so a lower way can be missed. A band starts with 5 to 9 images between its ends, and has springs of 1 eV/Å² and the improved tangent. FIRE moves it to 0.3 eV/Å or for 25 steps, and then, with its top image climbing and looser limits for the others, to 0.04 eV/Å or for 80 steps. A band that passes a resting place is split there. A top image that hasn't settled is then moved on its own, by BFGS. A hop is given up if its ends relax to other places, if over 0.12 eV/Å is left on its top image, or if an atom jumps over 2.2 Å between images. In a larger cell BFGS relaxes each form and saddle to 0.01 eV/Å or for 110 steps, with a saddle kept from moving along its unstable mode, or along its band if none is found. It counts as lost there if its fastest atom's distance to one of its 4 nearest neighbours changes by over 0.3 Å. Any band still running 120 minutes into the search is stopped, and so is any relaxation at 180 minutes. Fixed settings of the denser bands in PET-MAD: up to 12 hops that still have no saddle, and may decide the easiest path or the barrier that was asked for, get such bands from two starts, and keep the lower. Those have 7 to 35 images between their ends, whatever number the run has set, and springs of 5 eV/Å². FIRE moves them whole for up to 250 steps, and only then do their top images climb, by BFGS. They are given up 220 minutes into the search, and in this potential the search's other two limits on time are 180 minutes longer than usual. Within one search, any second potential only recalculates the energies, with no atom moved, and its figures aren't given here."]}, "run_times": {"this_calculation": ["The learned potential PET-MAD, relaxations and nudged elastic bands for an interstitial's hops, then single points of the smaller cell in PET-OMat (70 atoms, at least 9 paths, minima and saddles relaxed again with 277 atoms): 1.7 h on 16 vCPUs (AMD EPYC).", "The learned potential PET-OMat, relaxations and nudged elastic bands for an interstitial's hops, then single points of the smaller cell in PET-MAD (70 atoms, at least 4 paths, minima and saddles relaxed again with 277 atoms): 29 min on 16 vCPUs (AMD EPYC).", "Together these used 35 vCPU-hours."]}}